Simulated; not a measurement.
{"step": "Al(CH3CH(CH2)CH3)Cl2* → AlCl2* + CH3CH(CH2)CH3*", "abbreviations": {"CH3CH(CH2)CH3": "isobutyl, C4H9"}, "face": "Al₃Ta(110)", "about": "Part of a network of reactions for the thermal atomic layer deposition of Al3Ta on itself. The slab was cut from the crystal at rev-vdW-DF2's lattice (a = 3.846, c = 8.550 Å), and is 8.1 Å thick, with its lowest 57% of atoms held and Al outermost. In rev-vdW-DF2 it had the lowest surface energy of 23 endings of 9 low-index faces that aren't polar, each in its smallest cell, at chemical potentials midway between those of the film's equilibria with its two neighbouring solids. In rev-vdW-DF2's tests of this slab with Cl, CO and an adatom, a finer k-mesh than the energies' moved an energy of adsorption by up to 0.01 eV (0.7%), a wider cell (where the site was the same) by 0.01 eV (0.6%), and more held layers by 0.04 eV (2.3%), where the percentages are of those energies' mean size.", "method": "Plane-wave PAW DFT in our DFT code. rev-vdW-DF2 made the structures and vibrations, from starts that learned potentials proposed, and r²SCAN+rVV10, optB88-vdW and RPBE are single points on those structures. optB88-vdW is close kin to rev-vdW-DF2, so their agreement shows little, and RPBE has no dispersion, so it binds large fragments too weakly. A star marks what is adsorbed. Each fragment is alone in its cell on a clean face, where a film that grows is crowded and rough. Energies are electronic, with no zero-point energy unless they say so. The slab is Al66Ta18, with its lowest 48 atoms held, in a cell of 1.40 nm² by 27.5 Å, with a dipole correction. Its k-mesh is 2×2 shifted for structures and 3×3 for energies, which are extrapolated from a Gaussian smearing of 0.2 eV. Each energy had a search for lower electronic states. rev-vdW-DF2's also tested for a magnet, and the other methods have spin only where it found one. Wavenumbers are with the slab held still, so by the reduced mass the stretch of a bond to one of its atoms is too low, by up to about half where that atom is much the lighter. Reactants and products are each at their lowest found, and apart, from runs that aren't among those timed here. Free molecules and solids were relaxed in rev-vdW-DF2 too, in cells and meshes of their own, and each method has one cutoff for them and the slab. Atoms count as bonded within 1.22 times the sum of their covalent radii plus 0.1 Å, and hollows of different stacking aren't told apart.", "search": "The learned potential PET-MAD began 18 scans and 40 guesses with the bonds half made, and refined the lowest, which it also tried at 24 other places. Another learned potential climbed from 32 copies of the lowest tops. DFT tried 3 of the lowest paths, and a lower one may exist. Moves between sites and conformers are taken to be faster than the step. One calculator jumped between all these structures, which is the likely cause of any warning on its trajectory's energy.", "known_errors": ["Against 15 barriers of small molecules on Ru, Rh, Ir and NiAl, derived from measurements (three are those of functionals that match molecular beams, one of them RPBE), the mean absolute error was 0.41 eV (46% of the mean size) in rev-vdW-DF2, 0.50 (55%) in r²SCAN+rVV10, 0.35 (39%) in optB88-vdW and 0.16 (18%) in RPBE. On average rev-vdW-DF2 put the 7 from the gas 0.56 eV (77%) too low, the 5 splittings on the surface 0.29 eV (31%) too low and the 3 recombinations 0.28 eV (22%) too high. In rev-vdW-DF2, 29 differences between them of over 0.2 eV (0.87 on average) were 58% off, and 86% had the right sign. So rev-vdW-DF2 missed our pass mark (0.2 eV and 25%, with differences under 50% off and 85% right in sign). RPBE met it. Trends between faces are barely tested. No measured case had a halogen, a precursor or a large ligand, or was on Mo or a silicide.", "In all 26 whole reactions that were checked against tabulated enthalpies (of metal halides, carbonyls and RuO₄), all four methods put the way from the gaseous precursor to the film too far uphill, by a mean 1.6 to 1.9 eV a molecule (47% to 57% of the mean size). Their spread doesn't show this error, and how it's shared among the steps is unknown.", "A random 162 steps were searched again on PET-MAD alone, about three times as hard and from another seed. In rev-vdW-DF2 its top was over 0.1 eV lower (about 14% of a typical barrier) in 24, and that much higher in 11. Only 10 of the lower ones were converged saddles that lead to the products, and those were at most 0.5 eV lower.", "As a test of the program alone, VASP made r²SCAN+rVV10 single points on the same structures for 1099 steps of smaller fragments without spin. Its barriers differed from our DFT code's by a mean 0.004 eV (0.6% of their mean size), and by at most 0.03."], "outcome": "The top is a saddle that was converged on DFT's forces, with a negative curvature along its mode. DFT relaxations from its two sides gave the structures before and after it. Those could stop at 0.05 eV/Å, so either may be a shelf and no true minimum.", "top_above_the_reactants_eV": {"rev-vdW-DF2": 0.56, "r²SCAN+rVV10": 0.55, "optB88-vdW": 0.57, "RPBE": 0.52, "range": "0.05 eV, 9% of their mean size (0.02 eV without RPBE)"}, "top_above_the_free_molecule_eV": {"rev-vdW-DF2": -1.61, "r²SCAN+rVV10": -1.73, "optB88-vdW": -1.61, "RPBE": -0.44, "range": "1.29 eV, 96% of their mean size (0.12 eV without RPBE)", "signs": "agree"}, "reaction_energy_eV": {"rev-vdW-DF2": 0.63, "r²SCAN+rVV10": 0.71, "optB88-vdW": 0.64, "RPBE": 0.42, "range": "0.29 eV, 48% of their mean size (0.08 eV without RPBE)", "signs": "agree"}, "rates": {"about": "By transition-state theory, at kT/h over the highest in free energy of the top and the two sides, with no tunnelling, diffusion or count of equivalent paths. Where two fragments meet, a constant is per site, and is to be multiplied by both coverages. The adsorbate's atoms vibrate harmonically on a rigid slab, with imaginary modes and those under 50 cm⁻¹ raised to that, which understates the entropy of what is loosely bound.", "°C": [200, 300, 400], "forward": {"rev-vdW-DF2_zero_point_change_to_the_top_eV": 0.0, "rev-vdW-DF2_prefactor_over_the_top_at_300_°C_per_s": "4.6e+12", "log10_rate_constant_per_s": {"rev-vdW-DF2": [6.8, 7.8, 8.5], "r²SCAN+rVV10": [6.5, 7.9, 8.6], "optB88-vdW": [6.6, 7.7, 8.4], "RPBE": [7.1, 8.1, 8.8], "range": [0.6, 0.4, 0.4], "range_without_RPBE": [0.3, 0.2, 0.2]}}, "backward": {"rev-vdW-DF2_zero_point_change_to_the_top_eV": 0.01, "rev-vdW-DF2_prefactor_over_the_top_at_300_°C_per_s": "5.2e+11", "log10_rate_constant_per_s": {"rev-vdW-DF2": [12.4, 12.3, 12.2], "r²SCAN+rVV10": [13.0, 13.1, 12.9], "optB88-vdW": [12.4, 12.2, 12.2], "RPBE": [10.5, 10.7, 10.9], "range": [2.5, 2.4, 2.0], "range_without_RPBE": [0.6, 0.9, 0.7]}}, "from_the_gas": {"about": "Of an ideal gas that is trapped at every collision, and then either leaves or takes this step, on 15 sites a nm².", "collisions_per_site_and_s_at_10_Pa": [6500.0, 5900.0, 5400.0], "log10_chance_per_collision": {"rev-vdW-DF2": [0.0, 0.0, 0.0], "r²SCAN+rVV10": [0.0, 0.0, 0.0], "optB88-vdW": [0.0, 0.0, 0.0], "RPBE": [-1.5, -2.1, -2.5], "range": [1.5, 2.1, 2.5], "range_without_RPBE": [0.0, 0.0, 0.0]}}}, "in_rev-vdW-DF2": {"apart": {"Al(CH3CH(CH2)CH3)Cl2*": "Al to 4 Al and 1 Ta; Cl to 1 Al (×2)", "AlCl2*": "Al to 4 Al and 1 Ta; Cl to 1 Al", "CH3CH(CH2)CH3*": "C to 1 Al"}, "along_the_path": {"before": {"eV_against_the_top_on_the_structures_mesh": -0.32, "parting_Al1–C2_Å": 2.0, "bonded": "Al to 4 Al and 1 Ta; Cl to 1 Al (×2)"}, "top": {"eV_against_the_top_on_the_structures_mesh": 0.0, "parting_Al1–C2_Å": 2.7, "bonded": "Al to 4 Al and 1 Ta; C to 1 Al; Cl to 1 Al"}, "after": {"eV_against_the_top_on_the_structures_mesh": -0.03, "parting_Al1–C2_Å": 3.21, "bonded": "Al to 4 Al and 1 Ta; C to 1 Al; Cl to 1 Al"}}, "at_the_top": {"bonds_to_the_slab_Å": {"Al1–Ta(s)": [2.67], "Al1–Al(s)": [2.75, 2.94, 2.97, 3.07], "C2–Al(s)": [2.11], "Cl15–Al(s)": [2.46]}, "own_bonds_Å": {"C2–C5": 1.54, "C5–C7": 1.53, "C5–C11": 1.53, "Al1–Cl15": 2.31, "Al1–Cl16": 2.16}, "bader_charge_e": -1.1, "bader_charges_e": {"Al1": 1.32, "C2": -0.75, "C5": 0.09, "C7": 0.03, "C11": 0.01, "Cl15": -0.86, "Cl16": -0.81}, "work_function_eV": {"clean": 4.01, "with_it": 4.25}, "d_band_centre_of_the_bonded_atoms_when_clean_eV": 0.47, "largest_move_of_a_slab_atom_Å": 0.27, "wavenumbers_cm-1": "82i 35 41 56 72 80 96 116 141 165 185 202 237 248 282 342 371 393 461 500 604 801 903 920 943 986 1047 1144 1155 1190 1299 1318 1339 1360 1375 1428 1435 1445 1452 2835 2899 2920 2928 2942 2958 2987 2992 3006", "structure_Å": "Al1 0.00 0.00 1.43; C2 1.06 -2.31 2.33; H3 1.44 -3.34 2.18; H4 0.01 -2.46 2.62; C5 1.84 -1.74 3.53; H6 1.41 -0.76 3.82; C7 1.69 -2.67 4.74; H8 2.19 -2.25 5.63; H9 0.62 -2.81 4.99; H10 2.12 -3.65 4.53; C11 3.32 -1.51 3.22; H12 3.81 -2.45 2.92; H13 3.86 -1.13 4.10; H14 3.46 -0.77 2.41; Cl15 1.35 1.59 2.44; Cl16 -1.57 -0.23 2.91; Ta(s) -0.08 0.11 -1.23; Al(s) 1.35 -2.09 0.26; Al(s) -1.45 2.26 -0.05; Al(s) -1.48 -2.04 -0.08; Al(s) 1.34 2.28 0.08"}}, "notes": ["No barrier was sought between the gas and its adsorbed state.", "In rev-vdW-DF2, r²SCAN+rVV10, optB88-vdW the top lies below the reactants or the products, so the barrier is only the rise to the higher of those."], "run_times": ["a search for a fragment's poses with the learned potential PET-MAD (100 atoms): 787 s on 16 vCPUs (AMD EPYC).", "a search for a step's saddles with the learned potential PET-MAD (100 atoms): 1,442 s on 16 vCPUs (AMD EPYC).", "rev-vdW-DF2 search for a saddle and its ends in our DFT code, with the learned potential PET-MAD choosing the steps (100 atoms): 985 s on 16 vCPUs (Intel Xeon).", "rev-vdW-DF2 relaxation of a slab in our DFT code (84 atoms): 35 s on 16 vCPUs (AMD EPYC).", "rev-vdW-DF2 single point on a slab in our DFT code, with a search for lower electronic states, 3 runs (84 to 100 atoms): 17 to 626 s each on 16 vCPUs (AMD EPYC, Intel Xeon).", "r²SCAN+rVV10 single point on a slab in our DFT code, with a search for lower electronic states, 2 runs (84 to 100 atoms): 101 to 141 s each on 16 vCPUs (AMD EPYC).", "optB88-vdW single point on a slab in our DFT code, with a search for lower electronic states, 2 runs (84 to 100 atoms): 38 to 132 s each on 16 vCPUs (AMD EPYC, Intel Xeon).", "RPBE single point on a slab in our DFT code, with a search for lower electronic states, 2 runs (84 to 100 atoms): 43 to 50 s each on 16 vCPUs (AMD EPYC).", "searches for saddles and their ends with a learned potential, and not DFT (100 atoms): 26 s on one shared H100.", "rev-vdW-DF2 force constants of an adsorbate by finite differences in our DFT code, 3 runs (100 atoms): 720 to 1,366 s each on 16 vCPUs (Intel Xeon)."]}